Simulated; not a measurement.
{"film": "amorphous In–Zn oxide (In:Zn = 1:5)", "defect": "one added H", "method": "Plane-wave PAW DFT in VASP 6.6.1, with the potentials In_d, Ga_d_GW, Zn, O and H, at 450 eV, in a periodic amorphous cell of about 72 metal atoms, made self-consistent at the one k-point (¼, ¼, ¼). Each run begins with a rough one in PBEsol, which in a charged cell gives a BRMIX warning, as it starts from neutral atoms. Every run is a single point at a structure that r²SCAN relaxed in our DFT code, in a cell that a learned potential had quenched. A defect's structure is a minimum from a search about one site. It needn't be the lowest there, nor its charge the stable one. The cell has one defect for about 100 O, and a uniform background cancels any charge. Its O are matched to the perfect film's by the least movement, which also names any vacant site, and a distance from the defect is from the nearest of that site and its H. r²SCAN and LAK are meta-GGAs, and HSE06 is a screened hybrid. A shift is a core electron's binding energy, as XPS sees it, less its element's mean in the perfect cell. An initial-state shift has no hole, and is that of the depth of r²SCAN's 1s level, for the metals too. A shift with the hole comes from the cost in total energy of taking an electron from one atom's O 1s, In 3d, Ga 2p or Zn 2p shell and out of the cell, while the valence electrons relax, without spin, and the atoms and the other core electrons are held. That cost less the 1s level's depth is set against its mean over eight O, or two atoms of that metal, drawn at random from the perfect cell, and the difference is added to the initial-state shift. A defect's cell is aligned with the perfect one on the levels of the half of the atoms that lie furthest from the defect. The atoms described are any hydroxyl's O, the nearest metal to any H on metal and, where electrons are trapped, the nearby metal or pair of metals whose spheres gain most s electrons in r²SCAN. Beside an H, those must also match the metals that hold the electrons in our DFT code. If that leaves no O or no metal, the most changed one is added, which is that within 4 Å whose 1s level the defect moves most, up or down. In, Ga and Zn count as bonded to O within 2.65, 2.35 and 2.5 Å, and to H within 2.45, 2.2 and 2.25, and H to O within 1.3.", "film's_making": "The film is modelled by 6 cubic, periodic and stoichiometric cells of 150 atoms, with no surface and no hydrogen of their own. A learned potential cooled each from a melt, at 30 K/ps from 1,900 to 700 K, at no pressure. Most compositions were cooled more slowly, but those like this one then tend to crystallise. 2 more of this film's cells were dropped for beginning to crystallise. r²SCAN relaxed the cells to zero pressure, though a cube keeps a shear stress of about 1 GPa, and aged them: it put a vacancy (neutral, and +2) or a proton at each O, or a hydride beside each metal atom, relaxed, undid that and relaxed again, and kept any form that was over 0.04 eV lower with no O–O or metal–metal bond. A wider search can still find lower ones. A sputtered or ALD film isn't made so, and its structure may differ.", "known_errors": "An initial-state shift can have the wrong sign beside a defect: in our first 450 or so defects, r²SCAN's hole added 0.4 to 1.0 eV at a hydroxyl, and took 0.3 to 1.0 eV from a metal with trapped electrons, 0.2 ± 0.1 from a hydride's metal and 0.1 ± 0.2 from an O beside a vacancy. Beside a charged defect that was alone, with no free carriers, the shifts would be roughly 0.2 eV higher for each positive charge and lower for each negative one, which can be 100% of them, and that isn't added. The few drawn atoms leave the zero of the shifts with a hole unsure by about 0.04 eV, or 8% of a shift of 0.5 eV. In five defects' cells, a cutoff of 600 eV or four k-points moved r²SCAN's shifts by at most 0.01 eV, or 2% of their mean size. Between gases, such shifts were within about 5% of those of PySCF with all electrons, though each metal had only two or three gases. No larger cell was tried, and no second code has repeated a film.", "lab_check": "Against hydroxyls' measured O 1s shifts in eight crystalline hydroxides and oxyhydroxides, r²SCAN's were 14% (0.16 eV) off on average, mostly too small, which passes our bar of 25%. LAK's and HSE06's were 12% off. In amorphous InGaZnO₄, ZnGa₂O₄ and ZnAl₂O₄, seven separations of O 1s from a metal's line, less the same in that metal's own oxide, were 92% (0.23 eV) off in r²SCAN, which misses that bar, though the sources themselves scatter by 0.1 to 0.3 eV. The shifts of metal–metal bonds in GaSe and InSe had the right sign and were 33% too small, but are too few for a test. No shift at a vacancy or a hydride was checked.", "series": "XPS shifts: added H atoms in amorphous In–Zn oxide (In:Zn = 1:5)", "cell": {"name": "cell 3, site 88, from a later search", "atoms_with_no_defect": "In12 Zn60 O78", "side_Å": 12.24, "film's_density_g/cm³": 5.92}, "charge": "+1", "hydrogen_is": "a hydroxyl", "atoms_within_4_Å_of_the_defect_or_described_below,_by_their_numbers_in_this_cell,_xyz_in_Å": "H 150: 0.00 0.00 0.00; O 126: 0.01 -0.63 -0.79; O 123: -0.08 1.24 1.05; Zn 26: -1.10 1.95 -0.46; Zn 59: 1.01 -2.21 -0.24; Zn 55: 0.24 0.35 -2.72; Zn 42: -1.58 -1.88 -1.25; Zn 45: -0.80 0.49 2.69; Zn 16: 1.61 2.15 1.28; O 113: -1.40 1.32 -2.52; O 95: -2.37 -0.53 2.06; Zn 22: -3.27 -0.21 0.36; O 136: 2.89 1.82 -0.22; O 146: -2.99 1.74 0.00; O 103: -0.47 -3.42 -0.91; O 79: 2.92 -0.93 1.97; O 106: 1.02 -3.14 1.58; O 127: 1.59 -0.79 -3.35; Zn 14: 3.75 0.14 0.55; O 143: -3.08 -2.23 -0.13; O 91: -0.57 3.63 -1.24; O 114: 0.36 -0.76 3.79; O 130: 2.74 -2.84 -0.47", "atoms": [{"line": "O 1s of atom 126", "is": "a hydroxyl's O", "neighbours_(and_how_many_O_each_metal_has)": "Zn at 1.95 Å (4 O), Zn at 2.07 Å (4 O), Zn at 2.17 Å (4 O); H at 1.011 Å", "from_the_defect_Å": 1.01, "in_the_perfect_film": "Zn at 1.96 Å (4 O), Zn at 2.01 Å (4 O), Zn at 2.06 Å (4 O), Zn at 2.08 Å (5 O)", "moved_from_there_Å": 0.25, "initial-state_shift_in_r²SCAN_eV": 0.81, "of_which_the_change_from_the_perfect_film_eV": 0.83, "shift_with_the_hole_eV": {"r²SCAN": 1.35, "LAK": 1.5, "HSE06": 1.41}}, {"line": "Zn 2p of atom 55", "is": "the most changed metal within 4 Å", "neighbours": "O at 1.87, 1.92, 2.11 and 2.17 Å; nearest metal Zn at 3.07 Å", "from_the_defect_Å": 2.75, "in_the_perfect_film": "O at 1.88, 1.93, 2.06 and 2.12 Å; nearest metal Zn at 2.71 Å", "moved_from_there_Å": 0.07, "initial-state_shift_in_r²SCAN_eV": 0.53, "of_which_the_change_from_the_perfect_film_eV": 0.35, "shift_with_the_hole_eV": {"r²SCAN": 0.47, "LAK": 0.52, "HSE06": 0.52}}], "other_atoms_within_4_Å": {"columns": "the atom (and its neighbours), its distance from the defect in Å, its initial-state shift in r²SCAN, and the change in that from the perfect film, in eV", "rows": ["O 123 (Zn3, was Zn4) 1.63 -0.03 0.09", "Zn 26 (4 O, was 5 O) 2.28 0.24 0.33", "Zn 59 (4 O) 2.44 -0.02 -0.07", "Zn 42 (4 O) 2.76 0.01 0.18", "Zn 45 (4 O) 2.85 -0.11 -0.02", "Zn 16 (4 O) 2.97 -0.09 -0.11", "O 113 (InZn3) 3.17 0.17 0.42", "O 95 (Zn4) 3.19 -0.13 0.02", "Zn 22 (4 O) 3.30 0.28 0.09", "O 136 (InZn3) 3.43 0.12 0.03", "O 146 (InZn3) 3.46 0.56 0.24", "O 103 (In2Zn2) 3.57 -0.18 0.18", "O 79 (In2Zn) 3.64 -0.36 -0.08", "O 106 (In2Zn2) 3.66 -0.21 0.02", "O 127 (Zn4) 3.79 0.07 0.03", "Zn 14 (4 O) 3.79 -0.07 0.05", "O 143 (InZn3) 3.80 -0.32 0.02", "O 91 (InZn3) 3.88 0.14 0.15", "O 114 (InZn3) 3.88 0.27 -0.16", "O 130 (In2Zn2) 3.97 -0.70 0.03"]}, "initial-state_shifts_in_r²SCAN_of_the_cell's_77_O_other_than_a_hydroxyl's": {"mean_change_from_the_perfect_film_of_the_13_within_4_Å_eV": 0.08, "greatest_eV": {"here": 0.65, "at_the_same_sites_in_the_perfect_film": 0.75}, "number_over_+0.8_eV": {"here": 0, "at_the_same_sites_in_the_perfect_film": 0}}, "rough_addition_to_the_shifts_beside_the_defect_if_it_were_alone,_with_no_background_or_free_carriers,_as_a_point_charge_in_the_film's_calculated_static_permittivity_eV": 0.23, "mean_seconds_for_one_hole_on_16_vCPUs,_with_the_last_two_starting_from_r²SCAN's_orbitals": {"the start in PBEsol": 162, "r²SCAN": 236, "LAK": 444, "HSE06": 1732}, "run_times": ["r²SCAN ground state, with core levels and field gradients, in VASP, 2 runs (150 to 151 atoms): 358 to 383 s each on 16 vCPUs (AMD EPYC).", "single points with a core hole in r²SCAN, then LAK, then HSE06, in VASP, 2 runs (151 atoms): 2,173 to 2,978 s each on 16 vCPUs (AMD EPYC).", "LAK ground state, with core levels and field gradients, in VASP (151 atoms): 399 s on 16 vCPUs (Intel Xeon).", "HSE06 ground state, with core levels and field gradients, in VASP (151 atoms): 2,672 s on 16 vCPUs (AMD EPYC)."]}